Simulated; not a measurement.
{"material": "Pm-3m ScPt₃(110) on Pm-3m LaPb₃(110)", "family": "joints between two conductors", "design": {"substrate": "LaPb3", "film": "ScPt3", "fit": 1}, "method": "One abrupt interface between two stoichiometric slabs in vacuum, at 0 K, with the film strained to the substrate. Indices are on the axes of each space group's standard setting. Each crystal was relaxed beforehand in r²SCAN+rVV10 in VASP. The learned potential PET-MAD ranked its faces and endings, and with D3 chose the arrangement, and but for magnetic metals and some other magnets set the film's thinning and inner displacements and each slab's far face, which DFT holds as they are. r²SCAN+rVV10 in our DFT code (PAW, 480 eV, dipole correction) relaxed up to 6 Å on each side of the interface, and the same atoms of each slab alone, for up to three pairs of endings. The values are those of the pair with the highest work of separation less the cost of its two cuts, which is the potential's less what the bare slabs gain in DFT.", "check_against_measurements": {"summary": "The works were compared with published values for 30 pairs. The 6 pairs of solid elements, whose values rest on estimated surface energies, were 0.27 J/m² off (root mean square), but the 24 of a metal on a carbide, nitride or boride, mostly measured as liquid drops and then raised by 28% (the median by which the solid metals' calculated surface energies exceed their liquids' measured surface tensions), were 1.3 J/m² too high on average, and their differences hardly beat predicting none (1.15 against 1.26 J/m²). The work functions of 41 faces, nearly all of elements, were 0.31 eV off, and 0.11 eV too low on average. Works between other compounds, and the distance, are unchecked. About a fifth of the library was added after this comparison: most of its magnets, ordered alloys and semimetals, every crystal of over 24 atoms, and those with Pr, Nd or a noble gas.", "properties": {"work of separation": {"bar": "missed, with an error in a change of 1.18 J/m², against a bar of 0.45 and 1.44 for predicting no change", "least_change_taken_as_resolved": "1.45 J/m²"}, "contact potential": {"bar": "missed, with an error in a change of 0.41 eV, against a bar of 0.30 and 0.82 for predicting no change", "least_change_taken_as_resolved": "0.45 eV"}}}, "warnings": ["Nothing tests how far the two crystals would react in time, or whether this interface could be grown. Other faces, endings or oxygen contents can give very different values."], "caution": "Some of these results are doubtful; see the notes after them.", "substrate": {"formula": "LaPb3", "space_group": "Pm-3m", "lattice_lengths_A": [4.921, 4.921, 4.921], "face": "(110)", "cells_in_the_ending": 1, "outer_planes_before_relaxing": "LaPb, Pb₂ at 1.7 Å", "on_the_relaxed_bare_face": "each element's outermost atom lies at a depth of 0.0 Å for Pb and 0.5 Å for La", "bare_work_function_eV": 3.31}, "film": {"formula": "ScPt3", "space_group": "Pm-3m", "lattice_lengths_A": [3.973, 3.973, 3.973], "face": "(110)", "cells_in_the_ending": 1, "outer_planes_before_relaxing": "Pt₂, ScPt at 1.4 Å, Pt₂ at 2.8 Å", "on_the_relaxed_bare_face": "each element's outermost atom lies at a depth of 0.0 Å for Pt and 1.2 Å for Sc", "note": "The lattice lengths are the unstrained crystal's, and the bare levels the strained film's.", "bare_work_function_eV": 4.81}, "fit": "3 cells of ScPt₃(110) on 2 of LaPb₃(110), with [1-11] along [1-10], in 68.5 Å² and 92 atoms; the film is strained by +1.1% and +1.1% in the plane and −0.6% along its normal", "values": {"work_of_separation_J_per_m2": 3.02, "shortest_distance_across_A": 2.69, "contact_potential_eV": 1.49}, "standard_errors": {"work_of_separation_J_per_m2": 0.01, "contact_potential_eV": 0.31, "shortest_distance_across_A": 0.03}, "definitions": {"work_of_separation_J_per_m2": "The energy to part the interface into two relaxed slabs, with the film still strained.", "shortest_distance_across_A": "The shortest distance between an atom of the substrate and one of the film.", "contact_potential_eV": "The film's work function less the substrate's, on the bare faces that join.", "standard_errors": "Rough allowances for tied endings, a field in a slab, charge in r²SCAN's bands or a semimetal's gap on the k-mesh. They aren't statistical, and leave out the method's own error."}, "search": ["the learned potential PET-MAD, with D3's dispersion, relaxed 48 placings of 6 pairs of endings, and has a work of separation of 3.11 J/m² for this one", "LaPb₃ ends, before relaxing and in one cell of its face, in LaPb, Pb₂ at 1.7 Å", "ScPt₃ ends, before relaxing and in one cell of its face, in Pt₂, ScPt at 1.4 Å, Pt₂ at 2.8 Å"], "other_endings": ["in the same DFT with LaPb₃ ending in Pb, LaPb at 1.7 Å (the cut goes through a plane of Pb₂, and leaves it partly filled, with Pb), which ranks 0.03 J/m² behind: contact potential +0.88 eV and work of separation 2.99 J/m², with a bare work function of 3.93 eV for LaPb₃ and Pt–Pb nearest across (its joined cell's furthest atom, of Pb, moved 1.81 Å; less sure, for a rearranged joined cell)", "in the same DFT with LaPb₃ ending in Pb₂, LaPb at 1.7 Å, which ranks 0.34 J/m² behind: contact potential +0.79 eV and work of separation 2.69 J/m², with a bare work function of 4.02 eV for LaPb₃ and Pt–Pb nearest across (its joined cell's furthest atom, of Pb, moved 0.81 Å)", "another pair of endings ties with the first, in this ranking or in the potential's alone, so its values could have come first"], "bonding": "shortest distance across 2.69 Å (Pt–Pb, the film's atom first); contacts within 1.17 times their covalent radii and 0.7 Å of both atoms' shortest: Pt–Pb 20.4 per nm² at 2.69–3.23 Å, Pt–La 13.1 per nm² at 2.85–3.50 Å", "structure": {"cell_A": [[0.0, 6.959, 0.0], [-9.842, 0.0, 0.0], [0.0, 0.0, 40.32]], "symbols": "Pb Pb La Pb Pb Pb La Pb Pb Pb La Pb Pb Pb La Pb Pb Pb La Pb Pb Pb La Pb Pb Pb La Pb Pb Pb La Pb Sc Pt Pt Pt Sc Pt Pt Pt Sc Pt Pt Pt Sc Pt Pt Pt Sc Pt Pt Pt Sc Pt Pt Pt Sc Pt Pt Pt Sc Pt Pt Pt Sc Pt Pt Pt Sc Pt Pt Pt Sc Pt Pt Pt Sc Pt Pt Pt Sc Pt Pt Pt Sc Pt Pt Pt Sc Pt Pt Pt", "substrate_atoms": 32, "positions_from_the_learned_potential_A": [[-2.46, 1.65, 6.95], [-2.46, 5.31, 6.97], [-4.92, 3.49, 8.73], [-4.92, 0.0, 8.39], [-2.46, 5.24, 10.35], [-2.46, 1.73, 10.34], [-4.92, 0.0, 12.1], [-4.92, 3.48, 12.1], [-2.46, 1.74, 13.83], [-2.46, 5.22, 13.83], [-5.02, 3.49, 15.52], [-5.1, 6.94, 15.65], [-2.48, 5.3, 16.95], [-2.45, 1.63, 17.04], [-4.54, 6.56, 19.35], [-4.8, 3.11, 18.75], [-7.38, 1.65, 6.95], [-7.38, 5.31, 6.97], [-0.0, 3.49, 8.73], [-0.0, 0.0, 8.39], [-7.38, 5.24, 10.35], [-7.38, 1.73, 10.34], [0.0, 0.0, 12.1], [0.0, 3.48, 12.1], [-7.38, 1.74, 13.83], [-7.38, 5.22, 13.83], [-9.73, 3.48, 15.64], [-9.7, 6.92, 15.54], [-7.5, 4.74, 18.42], [-7.31, 1.44, 17.49], [-0.05, 6.92, 19.0], [-1.32, 3.7, 19.44], [-2.97, 1.77, 33.37], [-4.61, 6.4, 33.26], [-3.8, 4.07, 32.18], [-5.42, 1.79, 32.18], [-4.61, 6.41, 30.66], [-2.97, 1.77, 30.71], [-5.43, 1.77, 29.29], [-3.79, 4.08, 29.29], [-2.97, 1.77, 27.92], [-4.61, 6.41, 27.92], [-3.79, 4.09, 26.52], [-5.43, 1.77, 26.52], [-4.61, 6.41, 25.14], [-2.98, 1.77, 25.12], [-5.44, 1.78, 23.75], [-3.81, 4.09, 23.76], [-2.99, 1.74, 22.3], [-4.63, 6.41, 22.37], [-3.71, 4.12, 21.01], [-5.47, 1.78, 21.0], [-6.25, 4.09, 33.37], [-7.89, 1.76, 33.26], [-7.08, 6.39, 32.18], [-8.7, 4.11, 32.18], [-7.89, 1.77, 30.66], [-6.25, 4.09, 30.71], [-8.71, 4.09, 29.29], [-7.08, 6.4, 29.29], [-6.25, 4.09, 27.92], [-7.89, 1.77, 27.92], [-7.07, 6.41, 26.52], [-8.71, 4.09, 26.52], [-7.88, 1.76, 25.12], [-6.25, 4.09, 25.1], [-8.69, 4.07, 23.74], [-7.07, 6.41, 23.72], [-6.29, 4.15, 22.22], [-7.89, 1.79, 22.32], [-7.18, 6.47, 20.83], [-8.78, 4.15, 20.92], [-9.53, 6.41, 33.37], [-1.33, 4.08, 33.26], [-0.52, 1.75, 32.18], [-2.14, 6.43, 32.18], [-1.33, 4.09, 30.66], [-9.53, 6.41, 30.71], [-2.15, 6.41, 29.29], [-0.51, 1.76, 29.29], [-9.53, 6.41, 27.92], [-1.33, 4.09, 27.92], [-0.51, 1.77, 26.52], [-2.15, 6.41, 26.52], [-1.33, 4.08, 25.16], [-9.52, 6.4, 25.15], [-2.15, 6.42, 23.78], [-0.5, 1.75, 23.8], [-9.49, 6.37, 22.42], [-1.33, 4.08, 22.46], [-0.48, 1.74, 21.09], [-2.07, 6.34, 21.02]], "relaxed_positions_A": [[-2.46, 1.65, 6.95], [-2.46, 5.31, 6.97], [-4.92, 3.49, 8.73], [-4.92, 0.0, 8.39], [-2.46, 5.24, 10.35], [-2.46, 1.73, 10.34], [-4.92, 0.0, 12.1], [-4.92, 3.48, 12.1], [-2.46, 1.74, 13.83], [-2.46, 5.22, 13.83], [-4.95, 3.49, 15.51], [-5.22, 6.98, 15.73], [-2.51, 5.25, 16.96], [-2.45, 1.59, 17.06], [-4.47, 6.6, 19.37], [-4.81, 3.14, 18.75], [-7.38, 1.65, 6.95], [-7.38, 5.31, 6.97], [-0.0, 3.49, 8.73], [-0.0, 0.0, 8.39], [-7.38, 5.24, 10.35], [-7.38, 1.73, 10.34], [0.0, 0.0, 12.1], [0.0, 3.48, 12.1], [-7.38, 1.74, 13.83], [-7.38, 5.22, 13.83], [-9.81, 3.5, 15.57], [-9.63, 6.97, 15.59], [-7.39, 4.97, 18.39], [-7.77, 1.92, 19.33], [-0.24, 6.7, 18.96], [-1.43, 3.6, 19.53], [-2.96, 1.76, 33.41], [-4.6, 6.4, 33.3], [-3.8, 4.06, 32.22], [-5.41, 1.78, 32.22], [-4.6, 6.4, 30.7], [-2.96, 1.76, 30.76], [-5.42, 1.76, 29.34], [-3.79, 4.07, 29.34], [-2.96, 1.76, 27.96], [-4.6, 6.4, 27.96], [-3.78, 4.08, 26.57], [-5.42, 1.76, 26.57], [-4.61, 6.41, 25.18], [-2.97, 1.76, 25.17], [-5.42, 1.79, 23.77], [-3.79, 4.09, 23.78], [-2.95, 1.74, 22.36], [-4.63, 6.42, 22.39], [-3.74, 4.11, 21.05], [-5.48, 1.78, 21.03], [-6.24, 4.08, 33.41], [-7.88, 1.76, 33.3], [-7.08, 6.38, 32.22], [-8.69, 4.1, 32.22], [-7.89, 1.76, 30.7], [-6.24, 4.08, 30.76], [-8.7, 4.08, 29.34], [-7.07, 6.39, 29.34], [-6.24, 4.08, 27.96], [-7.88, 1.76, 27.96], [-7.06, 6.4, 26.57], [-8.7, 4.08, 26.57], [-7.87, 1.76, 25.19], [-6.24, 4.09, 25.15], [-8.69, 4.06, 23.77], [-7.06, 6.4, 23.75], [-6.28, 4.13, 22.31], [-7.88, 1.77, 22.44], [-7.18, 6.44, 20.88], [-8.77, 4.12, 20.92], [-9.52, 6.4, 33.41], [-1.32, 4.08, 33.3], [-0.52, 1.74, 32.22], [-2.13, 6.42, 32.22], [-1.32, 4.08, 30.7], [-9.52, 6.4, 30.76], [-2.14, 6.4, 29.34], [-0.51, 1.75, 29.34], [-9.52, 6.4, 27.96], [-1.32, 4.08, 27.96], [-0.5, 1.76, 26.57], [-2.14, 6.4, 26.57], [-1.33, 4.07, 25.2], [-9.52, 6.39, 25.19], [-2.15, 6.39, 23.83], [-0.5, 1.73, 23.81], [-9.5, 6.35, 22.47], [-1.3, 4.06, 22.48], [-0.4, 1.66, 21.09], [-2.1, 6.35, 21.08]], "largest_force_eV_per_A": 0.034}, "notes_on_the_results": {"warnings": ["The joined cell has rearranged, moving an atom of Pb in LaPb₃ by 2.1 Å, and another search could end elsewhere."]}, "run_times": ["structure search with the learned potential PET-MAD and D3 (92 atoms): 213 s on 16 vCPUs (AMD EPYC).", "r²SCAN+rVV10 relaxation of a slab in our DFT code, 7 runs (32 to 92 atoms): 20 to 254 s each on 16 vCPUs (AMD EPYC, Intel Xeon).", "r²SCAN+rVV10 single point of a slab in our DFT code, 7 runs (32 to 92 atoms): 32 to 372 s each on 16 vCPUs (AMD EPYC, Intel Xeon)."]}